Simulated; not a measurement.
{"formula": "NpPd2Ge2", "space_group": "I4/mmm", "property": "relaxed structure and formation energy", "method": {"name": "r²SCAN", "program": "dft", "known_error": "On compounds of Pa to Cm in our tests, with or without rVV10, it missed over 50 measured formation enthalpies by 0.07 to 0.08 eV per atom and 147 volumes by 2.2% on average."}, "notes": ["A learned potential took the relaxation's first steps, and DFT finished it. No distortion of lower symmetry was looked for, except any that an order of spins or orbitals brings, so the crystal may be unstable against one.", "The values with spin–orbit coupling rest on a further run, with no atom moved and the spins started along c. All the others leave it out. With Pa to Cm we haven't tested the coupling's effect on the formation energy, which can differ much between functionals.", "The hull is built from a list of measured and predicted phases of these elements, in the same method. Most of those were relaxed by a learned potential and then loosely by DFT, which in a few left the potential's cell as it was.", "In our tests the cohesive energies of 22 transition metals missed by 0.4 eV per atom on average, and a compound carries its elements' errors in proportion.", "In our tests the cohesive energies of Th to Cm missed by up to 1 eV per atom.", "The states at the Fermi level are averaged over about 0.1 eV.", "A partly filled 5f shell has several states in r²SCAN, and a calculation can end in one that is up to 0.1 eV per atom above the lowest, with another gap and another ranking of the magnetic orders. In our tests, r²SCAN's volumes for metals with moments on uranium, plutonium or americium ran from 6% too small to 15% too large.", "The moments on neptunium are the spins alone, without the orbital moment, which opposes the spin and is usually as large or larger. The real moments on neptunium, and their order, may be quite different, and in many such metals they vanish.", "Neptunium has no stable isotope, so this crystal is radioactive.", "DFT can miss strong correlation in the 5f bands of neptunium, so the real states at the Fermi level may be quite different.", "r²SCAN can give a metal moments that are too large, or that the real one lacks, and can choose the wrong order."], "caution": "Some of these results are doubtful; see the notes after them.", "structure": {"cell": {"a": 4.288, "c": 10.184}, "sites": [["Np", "2a", 0, 0, 0], ["Pd", "4d", 0, 0.5, 0.25], ["Ge", "4e", 0, 0, 0.3797]], "relaxed_in": "r²SCAN", "before_relaxation": {"source": "a calculated one from the Materials Project", "space_group": "I4/mmm", "cell": {"a": 4.203, "c": 10.567}, "sites": [["Np", "2a", 0, 0, 0], ["Pd", "4d", 0, 0.5, 0.25], ["Ge", "4e", 0, 0, 0.3841]]}}, "values": {"formation_energy_eV_per_atom": -0.715, "energy_above_hull_meV_per_atom": 0, "cohesive_energy_eV_per_atom": 4.78, "band_gap_eV": 0.0, "states_at_fermi_level_per_eV_per_atom": 0.52, "unenhanced_sommerfeld_coefficient_mJ_per_K2_per_mol_of_atoms": 1.23, "density_g_per_cm3": 10.55, "volume_Å3_per_atom": 18.73, "magnetic_order": "antiferromagnetic", "kind_of_order_is_decided_in_this_method": true, "net_moment_μB_per_formula_unit": 0.0, "formation_energy_with_spin_orbit_eV_per_atom": -0.679, "band_gap_with_spin_orbit_eV": 0.0, "states_at_fermi_level_with_spin_orbit_per_eV_per_atom": 0.53, "dimensions_of_bonding": 3, "is_polar": false, "nearest_neighbours_Å": {"Ge–Ge": 2.45, "Pd–Ge": 2.52, "Np–Ge": 3.27}, "neighbours": {"Np": "8 Ge at 3.27 Å and 8 Pd at 3.33 Å [2 more Ge at 3.87 Å]", "Pd": "4 Ge at 2.52 Å, 4 Pd at 3.03 Å and 4 Np at 3.33 Å", "Ge": "1 Ge at 2.45 Å, 4 Pd at 2.52 Å and 4 Np at 3.27 Å [1 more Np at 3.87 Å]"}, "lowest_mixture_of_other_formulas": [{"formula": "NpPd3Ge2", "space_group": "C2/m", "share_of_atoms": 0.6, "formation_energy_eV_per_atom": -0.712, "structure_is_from": "Alexandria"}, {"formula": "NpPdGe2", "space_group": "Pnma", "share_of_atoms": 0.4, "formation_energy_eV_per_atom": -0.672, "structure_is_by_analogy": true}], "energy_above_that_mixture_meV_per_atom": -19}, "notes_on_the_results": {"notes": ["The formation energy is relative to α-Np, fcc Pd (ferromagnetic in r²SCAN, unlike the real metal; the moments lower it by about 10 meV per atom) and diamond Ge.", "Another structure of this formula, one from Alexandria in space group Cmc2_1, lies 13 meV per atom above the crystal.", "The relaxed crystal is itself among the listed phases, one from the Materials Project, and the Materials Project or the COD lists a sample in its space group.", "In its magnetic order, a distortion strains the crystal by up to 0.7% and shifts atoms by up to 0.01 Å, which is averaged out in the structure that is given."]}, "run_times": {"relaxation_and_ground_state": ["r²SCAN single point, 6 runs (spin-polarised): from 14 s (5 atoms, 128 k-points) to 98 s (10 atoms, 256 k-points, light settings) on 4 vCPUs, summing to 4.4 min.", "r²SCAN single point, 4 runs (10 atoms, spin-polarised): from 14 s (288 k-points, light settings) to 7.0 min (480 k-points) on 16 vCPUs (AMD EPYC), summing to 15 min.", "r²SCAN relaxation (5 atoms, 400 k-points, spin-polarised, 6 steps): 76 s on 4 vCPUs (AMD EPYC).", "r²SCAN relaxation, 3 runs (spin-polarised): from 42 s (5 atoms, 972 k-points, 5 steps) to 13 min (10 atoms, 240 k-points, 8 steps) on 16 vCPUs (AMD EPYC), summing to 23 min.", "r²SCAN relaxation, with its SCF unconverged, 2 runs (10 atoms, 240 k-points, spin-polarised): 1.8 min and 2.0 min (4 steps) on 16 vCPUs (AMD EPYC).", "r²SCAN single point with band energies (10 atoms, 480 k-points, bands at 314 k-points, spin-polarised): 7.2 min on 16 vCPUs (AMD EPYC).", "r²SCAN single point with density of states (10 atoms, 108 k-points, 864-point k-mesh for the density of states, spin-polarised): 3.3 min on 16 vCPUs (AMD EPYC).", "r²SCAN+SOC single point with density of states (10 atoms, 108 k-points, 864-point k-mesh for the density of states): 12 min on 16 vCPUs (AMD EPYC).", "Together these used 18 vCPU-hours."]}}